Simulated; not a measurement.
{"material": "A free film of rutile (P4₂/mnm) GeO2 with (110) faces, 6 layers of cations thick, in a 2×1 cell, at its crystal's own lattice, bare, doped with 1 × (2 Al for Ge and 1 O vacancy) in the cell", "series": ["A free film of a compound in the phase rutile (P4₂/mnm) with (110) faces, 6 layers of cations thick, in a 2×1 cell, at its crystal's own lattice, bare, doped with 1 × (2 Al for the host's cation and 1 O vacancy) in the cell. What changes is the compound.", "A free film of rutile (P4₂/mnm) GeO2 with (110) faces, 6 layers of cations thick, in a 2×1 cell, at its crystal's own lattice, bare, doped with 1 × (a dopant's neutral group) in the cell. What changes is the dopant."], "method": "Plane-wave PAW DFT in VASP 6.6.1, with static nuclei and a 600 eV cutoff, on a neutral periodic film of Ge22Al2O47 with 14 Å of vacuum and a dipole correction. It was cut from the crystal's r²SCAN+rVV10 structure (indexed on a cell of 4.404, 4.404 and 2.875 Å at 90.0°, 90.0° and 90.0°), with a face of 5.749 × 6.228 Å at 90.0°. Energies are on a 3×3 k-mesh. Levels are on a 3×4 one with Γ, which can miss a band's edge, and so are HSE06's energies, as differences from r²SCAN+rVV10's. One-shot HSE06 is HSE06's energy and levels on r²SCAN+rVV10's orbitals, without self-consistency. There is no vibrational energy, substrate or electrode. The cell has 24 cation sites, 4 in each layer, so the dopants aren't dilute. At each depth the learned potential PET-MAD, with an electrostatic term of ours, searched their sites and surroundings, from the undoped film's r²SCAN+rVV10 structure. The dopants stay in the named layers of cations, or for an anion beside them, and anything that only balances their charge may lie about a layer further. The middle is only 2 layers under a face's, so it isn't the bulk. It is both central layers, which dopants may share, so the sign of the vacuum's step there can depend on which the search took. r²SCAN+rVV10 relaxed the lowest few, with every atom free and steps from PET-MAD, and the other functionals' values are single points on the lowest that keeps the phase, or failing that the lowest. For the solution energy the undoped film takes up 2 cations of corundum and gives off 2 cations of rutile GeO2. By our own mark, a doped film keeps its phase if the bonds of the half of its cations that lie furthest from the dopants are, as vectors, within 0.16 Å of the undoped film's on average.", "known_errors": ["r²SCAN+rVV10's segregation energies, against 4 estimated from annealed surfaces (Y in ZrO2 and Al2O3, Ca in MgO and Mg in Al2O3): 143% off on average (our mark is 50%), and 3 are too large in size; 4 of 4 have the right sign. This missed our marks. Their trends across dopants, and the solution energies, are unchecked.", "The crystals' ionisation energies in HSE06, one-shot or self-consistent, against 9 from photoemission on oxides and GaN: 7% off on average (our mark is 10%), and 3 are too large in size; the changes between them are 71% off (mark 50%), and 24 of 27 go the right way. This missed our marks.", "A search with twice the effort, from another seed, found a lower form, by over 0.05 eV a cell, in 3 of 35 of the dopants' depths that keep their phase. The largest gain was 1.05 eV a cell, or 70% of their mean solution energy.", "In PBEsol, Quantum ESPRESSO's energies for each area differ from VASP's by 1.1% on average, in 82 of our bare films.", "On average over the 15 of our bare GeO2 films that had both, one-shot HSE06 differs from self-consistent HSE06 by 0.5% in the energy for each area, +0.01 eV (+0.1%) in the ionisation energy and -0.02 eV (-0.6%) in the gap.", "A dopant's own empty level may be further off. One-shot gaps are wider than self-consistent ones by 10% in TiO2, 32% in CeO2, and within 5% of them in our other compounds that had both.", "A doped film often has several nearly tied forms, and which is lowest can change the vacuum's step by 1 eV, or as much as its whole size."], "thickness_at_the_crystal's_density_nm": 1.87, "segregation_energy_eV_per_Al": {"about": "The film's energy with the dopants there, over that with them in its middle.", "in the top layer": {"r²SCAN+rVV10": -0.549, "r²SCAN": -0.484, "PBEsol": -0.427, "LDA": -0.492, "one-shot HSE06": -0.459, "methods_agree_on_the_sign": "yes"}, "in the second layer": {"r²SCAN+rVV10": -0.133, "r²SCAN": -0.155, "PBEsol": -0.176, "LDA": -0.094, "one-shot HSE06": -0.181, "methods_agree_on_the_sign": "yes"}}, "about_the_edges": "Against the vacuum beside each face. The film's own edges are its last filled and first empty levels, wherever in the film they lie.", "the_undoped_film's_own_edges_eV": {"r²SCAN+rVV10": {"top": {"ionisation_energy": 8.2, "electron_affinity": 6.05}, "bottom": {"ionisation_energy": 8.2, "electron_affinity": 6.05}, "gap": 2.15}, "one-shot HSE06": {"top": {"ionisation_energy": 9.08, "electron_affinity": 5.75}, "bottom": {"ionisation_energy": 9.08, "electron_affinity": 5.74}, "gap": 3.34}}, "about_the_sites": "Coordinations are Hoppe's effective ones, with their weighted bond lengths, and charges are Bader's. A vacancy's place is the undoped film's O site that is left over when the others are paired with the doped film's anions. Those often move so that two or more sites share the vacancy, and another of them, a few Å away, could then as well have been given.", "with_the_dopants": {"in the top layer": {"search": "PET-MAD relaxed 799 starts, of which 0 left the phase, and r²SCAN+rVV10 relaxed 3. Of PET-MAD's starts, 3 came from the forms that like dopants or hosts take. The others ended +0.03 and +0.12 eV from this one.", "r²SCAN+rVV10_change_in_the_bonds_far_from_them_A": 0.0, "that_change_in_each_layer_from_the_top_A": [0.35, 0.06, 0.02, 0.01, 0.0, 0.0], "solution_energy_eV_per_Al": {"r²SCAN+rVV10": 0.242, "r²SCAN": 0.236, "PBEsol": 0.276, "LDA": 0.295, "one-shot HSE06": 0.237, "methods_agree_on_the_sign": "yes"}, "change_from_the_undoped_film_in_the_top's_vacuum_over_the_bottom's_eV": {"r²SCAN+rVV10": -0.73, "r²SCAN": -0.73, "PBEsol": -0.66, "LDA": -0.67}, "the_film's_own_edges_eV": {"r²SCAN+rVV10": {"top": {"ionisation_energy": 6.77, "electron_affinity": 5.26}, "bottom": {"ionisation_energy": 7.5, "electron_affinity": 5.99}, "gap": 1.51}, "one-shot HSE06": {"top": {"ionisation_energy": 7.63, "electron_affinity": 4.95}, "bottom": {"ionisation_energy": 8.36, "electron_affinity": 5.68}, "gap": 2.68}}, "r²SCAN+rVV10_sites": [{"what": "Al", "depth_under_the_top_layer_A": 0.01, "coordination": 5.0, "bond_A": 1.898, "bader_charge_e": 2.52}, {"what": "Al", "depth_under_the_top_layer_A": -0.04, "distances_to_those_before_A": [3.37], "coordination": 4.9, "bond_A": 1.862, "bader_charge_e": 2.51}, {"what": "O vacancy", "depth_under_the_top_layer_A": -1.32, "distances_to_those_before_A": [4.43, 2.03]}]}, "in the second layer": {"search": "PET-MAD relaxed 799 starts, of which 0 left the phase, and r²SCAN+rVV10 relaxed 3. Of PET-MAD's starts, 3 came from the forms that like dopants or hosts take. The others ended +0.01 and +0.04 eV from this one.", "r²SCAN+rVV10_change_in_the_bonds_far_from_them_A": 0.02, "that_change_in_each_layer_from_the_top_A": [0.36, 0.27, 0.07, 0.03, 0.01, 0.01], "solution_energy_eV_per_Al": {"r²SCAN+rVV10": 0.658, "r²SCAN": 0.565, "PBEsol": 0.528, "LDA": 0.693, "one-shot HSE06": 0.515, "methods_agree_on_the_sign": "yes"}, "change_from_the_undoped_film_in_the_top's_vacuum_over_the_bottom's_eV": {"r²SCAN+rVV10": -2.19, "r²SCAN": -2.19, "PBEsol": -2.01, "LDA": -2.02}, "the_film's_own_edges_eV": {"r²SCAN+rVV10": {"top": {"ionisation_energy": 5.98, "electron_affinity": 5.28}, "bottom": {"ionisation_energy": 8.17, "electron_affinity": 7.47}, "gap": 0.7}, "one-shot HSE06": {"top": {"ionisation_energy": 6.86, "electron_affinity": 4.97}, "bottom": {"ionisation_energy": 9.04, "electron_affinity": 7.15}, "gap": 1.89}}, "r²SCAN+rVV10_sites": [{"what": "Al", "depth_under_the_top_layer_A": 3.31, "coordination": 5.9, "bond_A": 1.893, "bader_charge_e": 2.53}, {"what": "Al", "depth_under_the_top_layer_A": 3.31, "distances_to_those_before_A": [2.86], "coordination": 5.9, "bond_A": 1.893, "bader_charge_e": 2.53}, {"what": "O vacancy", "depth_under_the_top_layer_A": 1.3, "distances_to_those_before_A": [3.96, 3.96]}]}, "in the middle": {"search": "PET-MAD relaxed 906 starts, of which 0 left the phase, and r²SCAN+rVV10 relaxed 2. Of PET-MAD's starts, 3 came from the forms that like dopants or hosts take. The others ended +0.18 eV from this one.", "r²SCAN+rVV10_change_in_the_bonds_far_from_them_A": 0.02, "that_change_in_each_layer_from_the_top_A": [0.03, 0.06, 0.47, 0.05, 0.02, 0.02], "solution_energy_eV_per_Al": {"r²SCAN+rVV10": 0.79, "r²SCAN": 0.72, "PBEsol": 0.703, "LDA": 0.787, "one-shot HSE06": 0.696, "methods_agree_on_the_sign": "yes"}, "change_from_the_undoped_film_in_the_top's_vacuum_over_the_bottom's_eV": {"r²SCAN+rVV10": -0.05, "r²SCAN": -0.05, "PBEsol": -0.05, "LDA": -0.05}, "the_film's_own_edges_eV": {"r²SCAN+rVV10": {"top": {"ionisation_energy": 8.14, "electron_affinity": 6.02}, "bottom": {"ionisation_energy": 8.19, "electron_affinity": 6.07}, "gap": 2.12}, "one-shot HSE06": {"top": {"ionisation_energy": 9.02, "electron_affinity": 5.71}, "bottom": {"ionisation_energy": 9.07, "electron_affinity": 5.76}, "gap": 3.31}}, "r²SCAN+rVV10_sites": [{"what": "Al", "depth_under_the_top_layer_A": 6.28, "coordination": 4.9, "bond_A": 1.823, "bader_charge_e": 2.51}, {"what": "Al", "depth_under_the_top_layer_A": 6.28, "distances_to_those_before_A": [2.57], "coordination": 4.9, "bond_A": 1.823, "bader_charge_e": 2.51}, {"what": "O vacancy", "depth_under_the_top_layer_A": 6.23, "distances_to_those_before_A": [2.12, 2.12]}]}}, "r²SCAN+rVV10_structure_with_the_dopants_in_the_top_layer": {"cell_A": [[5.749, 0.0, 0.0], [0.0, 6.228, 0.0], [0.0, 0.0, 32.0]], "fractional_positions": {"O": "0.4880 0.0024 0.7817; 0.7529 0.3084 0.7512; 0.7530 0.6965 0.7511; 0.2406 0.3126 0.7503; 0.2406 0.6922 0.7503; 0.9988 0.0025 0.7129; 0.5004 0.0024 0.7041; 0.4989 0.5018 0.6852; 0.9975 0.5018 0.6845; 0.7517 0.8075 0.6478; 0.2461 0.8071 0.6478; 0.7517 0.1961 0.6477; 0.2461 0.1964 0.6477; 0.9989 0.5019 0.6092; 0.4986 0.5018 0.6090; 0.9990 0.0014 0.5885; 0.4989 0.0014 0.5884; 0.7489 0.3069 0.5499; 0.2492 0.3069 0.5499; 0.7488 0.6958 0.5499; 0.2492 0.6958 0.5499; 0.4991 0.0013 0.5130; 0.9991 0.0013 0.5128; 0.9992 0.5012 0.4901; 0.4992 0.5012 0.4900; 0.2493 0.8073 0.4531; 0.2493 0.1950 0.4531; 0.7492 0.8073 0.4531; 0.7492 0.1950 0.4531; 0.4993 0.5012 0.4140; 0.9993 0.5012 0.4140; 0.4994 0.0013 0.3943; 0.9994 0.0013 0.3943; 0.7494 0.3046 0.3553; 0.2493 0.3046 0.3553; 0.7494 0.6979 0.3553; 0.2493 0.6979 0.3553; 0.9993 0.0014 0.3190; 0.4993 0.0014 0.3190; 0.4993 0.5012 0.2947; 0.9993 0.5012 0.2947; 0.2493 0.8155 0.2539; 0.7493 0.8155 0.2539; 0.2492 0.1869 0.2538; 0.7493 0.1869 0.2538; 0.4993 0.5014 0.2183; 0.9993 0.5014 0.2183", "Al": "0.7239 0.0025 0.7443; 0.5005 0.5025 0.7428", "Ge": "0.2710 0.0024 0.7432; 0.9922 0.5023 0.7417; 0.9991 0.0017 0.6494; 0.4989 0.0018 0.6471; 0.2503 0.5017 0.6469; 0.7469 0.5017 0.6468; 0.7502 0.0012 0.5508; 0.2478 0.0012 0.5508; 0.9991 0.5013 0.5496; 0.4990 0.5013 0.5492; 0.4993 0.0011 0.4541; 0.9993 0.0011 0.4540; 0.2492 0.5010 0.4517; 0.7494 0.5010 0.4517; 0.2494 0.0012 0.3578; 0.7493 0.0012 0.3578; 0.4994 0.5012 0.3529; 0.9994 0.5012 0.3528; 0.9993 0.0012 0.2627; 0.4993 0.0012 0.2627; 0.2493 0.5012 0.2518; 0.7493 0.5012 0.2518"}}, "run_times": ["a crystal's r²SCAN+rVV10 relaxation in VASP, with steps from PET-MAD, 2 runs (6 to 10 atoms): 281 to 347 s each on 16 vCPUs (AMD EPYC).", "a search of the faces with the learned potential PET-MAD, 4 runs (36 to 72 atoms): 103 to 192 s each on 16 vCPUs (AMD EPYC, Intel Xeon).", "a film's r²SCAN+rVV10 relaxation in VASP, with steps from PET-MAD (36 atoms): 1,713 s on 16 vCPUs (AMD EPYC).", "a film's r²SCAN+rVV10 relaxation in VASP, with steps from PET-MAD, 12 runs (71 to 72 atoms): 625 to 2,259 s each on 32 vCPUs (AMD EPYC, Intel Xeon).", "a search of the dopants' sites with the learned potential PET-MAD, 12 runs (71 atoms): 159 to 324 s each on 32 vCPUs (AMD EPYC, Intel Xeon).", "a search of the dopants' sites with the learned potential PET-MAD, 5 runs (71 atoms): 22 to 111 s each on 8 vCPUs (AMD EPYC, Intel Xeon).", "a film's single points in VASP, in r²SCAN+rVV10, r²SCAN, PBEsol and the LDA, with Bader's charges by critic2, 4 runs (71 to 72 atoms): 2,194 to 3,606 s each on 32 vCPUs (AMD EPYC, Intel Xeon).", "a film's one-shot HSE06 single point in VASP, after one in r²SCAN+rVV10, 4 runs (71 to 72 atoms): 2,127 to 2,948 s each on 32 vCPUs (AMD EPYC, Intel Xeon).", "a crystal's single points in VASP, in r²SCAN+rVV10, r²SCAN, PBEsol and the LDA, with Bader's charges by critic2 (12 atoms): 456 s on 8 vCPUs (AMD EPYC).", "a crystal's one-shot HSE06 single point in VASP, after one in r²SCAN+rVV10, 3 runs (6 to 12 atoms): 168 to 627 s each on 16 vCPUs (AMD EPYC, Intel Xeon).", "a crystal's single points in VASP, in r²SCAN+rVV10, r²SCAN, PBEsol and the LDA, with Bader's charges by critic2, 2 runs (6 to 10 atoms): 208 to 267 s each on 16 vCPUs (AMD EPYC, Intel Xeon).", "a film's r²SCAN+rVV10 single point in VASP, as a triplet (71 atoms): 7,199 s on 32 vCPUs (AMD EPYC)."]}